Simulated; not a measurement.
{"material": "amorphous SiO₂/largely crystalline HfO₂ with an oxide layer of 75% B and 25% La", "family": "dipole layers between amorphous silica and largely crystalline hafnia", "design": {"dopant": "B", "codopant": "La", "share": 25}, "added_cations_1e14_per_cm2": {"B": 5.44, "La": 1.81}, "method": "Learned potentials made this structure. NEP89 quenched the two films, and PET-MAD relaxed them, and then, with every mass set to 25 u, melted the middle of the stack at 5000 K, held it at 3200 K for 4.5 ps, cooled it to 1400 K in 9 ps and then to 100 K, and relaxed it. r²SCAN at 500 eV (PAW, Γ point, dipole correction) then relaxed it for up to 12 steps, towards 0.12 eV/Å. Atoms tagged 0 stayed where the potentials put them, and those tagged 2 moved as one body. The undoped stacks' and crystalline oxides' values were calculated beforehand in the DFT code, with the same PAW files. A threshold shift is the vacuum step of a blank, which is the same stack with a layer of HfO₂, less this stack's.", "check_against_measurements": "This method missed its check: for six elements, differences between mean shifts were 0.32 V off, where 0.25 was allowed and predicting no change gives 0.44. That supports a large change's direction, and not its size. The other quantities are unchecked.", "limits": "There is no silicon channel, gate metal or fixed charge, and the layer was put at the interface by hand. The potentials have no explicit long-range electrostatics. PET-MAD's energies favour large dipoles more than r²SCAN's do, so it probably exaggerates differences between layers. The slab's free faces can set its gap. The melt's height is fixed by an assumed volume for each oxide, which the added thickness mostly repeats.", "note": "This is one small glass. Its step scatters from glass to glass by 0.6 to 1.2 V, depending on the layer, so only the mean of many is a prediction. A state's shares are as the DFT code divides it among the atoms, and another division would give other shares.", "zero_of_the_shifts": "The blank only adds HfO₂ to HfO₂, which should shift nothing, yet its vacuum step lies 0.26 ± 0.05 V from that of the stack with no layer, for an unknown cause. So the zero of these shifts is unsure by about that much, and those from the blank were mostly more negative than the measured ones.", "threshold_shift_of_all_cells_V": {"mean": -0.348, "standard_error": 0.078, "cells": 126, "mean_from_the_stack_with_no_layer": -0.085}, "r2SCAN": {"vacuum_step_hafnia_less_silica_eV": -3.192, "slab_gap_eV": 2.866, "highest_filled_state_shares": {"Si": 0.03, "O": 0.94, "Hf": 0.01, "B": 0.0, "La": 0.02}, "lowest_empty_state_shares": {"Si": 0.0, "O": 0.39, "Hf": 0.61, "B": 0.0, "La": 0.0}, "threshold_shift_V": 1.413, "largest_force_left_eV_per_angstrom": 0.068, "dopants": {"B": {"effective_coordination_number": 2.99, "oxygen_bond_angstrom": 1.371, "share_of_its_oxygens_on_Si": 0.15, "share_of_its_oxygens_on_Hf": 0.31}, "La": {"effective_coordination_number": 3.77, "oxygen_bond_angstrom": 2.299, "share_of_its_oxygens_on_Si": 0.29, "share_of_its_oxygens_on_Hf": 0.43}}, "Si_O_Si_bridges": 46, "oxygens_on_one_Si": 4, "O_O_bonds": 0}, "structure_from_the_learned_potentials": {"cell_angstrom": [10.5, 10.5, 29.0], "elements": "Si O O Si O O O O O O O O O O Si O O O O Si O Si O Si O O O Si O O Si O Si Si O O O O O Si O O Si Si Si Si Si O O O O O O Si Si O O O Si Si Si Si O O O O O O Si Si O O O O O Hf O O Hf Hf O O O Hf Hf O Hf O Hf O O Hf O O O O O O O O O O Hf Hf O Hf O Hf Hf Hf O O Hf O O O O O O O O Hf O O O O O O Hf O O Hf O Hf Hf O Hf O Hf Hf Hf O O O B O B O B O O O O O O B La O O B B O La O", "tags": "01100000110010110111111101010010011001101110101111100110110000110000011012222112121222122211122222122121112111112111221112112121122211112221212211111111111111111111", "positions_angstrom": [[5.218, 5.362, 8.004], [1.502, 6.122, 11.676], [8.122, 4.021, 9.322], [4.324, 3.213, 6.115], [1.137, 1.319, 5.931], [6.629, 0.207, 6.134], [0.399, 10.289, 8.085], [4.559, 6.758, 7.445], [1.507, 4.264, 9.891], [2.999, 1.08, 12.537], [2.836, 3.386, 5.474], [2.194, 7.564, 6.661], [0.704, 8.235, 10.098], [7.838, 1.337, 8.251], [1.153, 2.809, 9.272], [7.773, 6.74, 9.106], [4.456, 1.588, 6.244], [8.819, 9.173, 9.374], [5.846, 5.732, 12.349], [9.344, 1.034, 13.271], [5.405, 5.368, 9.612], [4.708, 9.548, 9.346], [4.187, 10.105, 10.732], [6.925, 2.097, 11.847], [0.028, 6.51, 5.513], [8.951, 10.008, 12.945], [10.154, 7.907, 7.666], [0.236, 6.971, 11.074], [5.563, 3.87, 5.239], [4.366, 4.037, 7.538], [1.689, 1.853, 11.968], [4.326, 9.26, 6.293], [7.028, 4.199, 5.941], [8.811, 5.488, 9.011], [9.909, 7.598, 12.302], [3.38, 8.829, 8.657], [7.637, 2.713, 6.149], [6.036, 8.605, 9.408], [5.724, 1.095, 12.169], [1.472, 2.885, 6.21], [3.717, 4.637, 11.378], [7.565, 8.254, 11.412], [7.558, 8.206, 9.81], [0.607, 7.782, 6.343], [2.111, 4.652, 11.34], [0.201, 0.11, 6.464], [8.544, 8.43, 12.712], [6.157, 3.441, 11.35], [0.223, 1.331, 12.429], [8.043, 2.019, 13.047], [4.597, 9.539, 13.297], [1.792, 2.91, 7.801], [9.182, 0.542, 6.152], [5.308, 4.793, 11.13], [8.481, 2.414, 9.305], [9.522, 5.233, 7.562], [7.921, 1.721, 10.631], [1.787, 1.753, 10.332], [10.381, 8.952, 8.898], [7.81, 1.194, 6.649], [5.103, 0.162, 6.686], [3.623, 8.076, 7.232], [9.88, 5.912, 10.171], [10.089, 2.435, 9.138], [5.194, 0.178, 8.293], [0.514, 9.245, 5.629], [6.644, 5.122, 7.236], [0.252, 3.848, 5.737], [9.777, 5.136, 5.975], [4.376, 0.184, 12.241], [0.177, 3.163, 16.086], [8.309, 4.967, 5.253], [1.623, 2.408, 18.657], [5.417, 8.501, 21.936], [5.418, 5.782, 21.752], [1.921, 7.037, 23.333], [1.92, 5.783, 21.752], [8.812, 4.752, 18.019], [8.769, 5.92, 19.6], [5.415, 1.781, 23.325], [3.745, 1.848, 19.86], [3.666, 0.488, 23.69], [3.89, 7.077, 19.499], [7.166, 9.619, 22.222], [0.168, 4.374, 22.239], [1.915, 3.256, 21.943], [3.53, 8.618, 18.2], [7.164, 2.928, 23.759], [8.914, 1.781, 23.328], [8.917, 3.26, 21.946], [2.032, 10.07, 17.984], [3.692, 3.245, 18.334], [9.286, 2.313, 18.587], [7.166, 8.183, 23.755], [1.911, 0.533, 21.738], [8.921, 5.788, 21.758], [8.914, 0.534, 21.739], [1.919, 8.503, 21.935], [4.799, 5.824, 14.465], [0.165, 2.928, 23.761], [5.416, 0.53, 21.738], [3.624, 4.576, 20.081], [3.667, 4.371, 22.232], [2.058, 0.703, 19.655], [0.185, 4.961, 19.945], [5.424, 5.805, 19.677], [3.669, 8.185, 23.754], [2.052, 5.948, 19.601], [7.117, 3.299, 18.193], [0.134, 3.652, 17.968], [5.396, 4.565, 18.132], [3.616, 9.841, 20.099], [5.418, 7.035, 23.334], [2.198, 9.694, 15.001], [3.746, 0.867, 15.559], [7.182, 9.867, 20.101], [7.164, 0.487, 23.694], [3.67, 5.74, 23.706], [3.518, 3.17, 16.31], [7.089, 1.859, 19.718], [5.38, 9.587, 18.204], [3.668, 9.62, 22.218], [7.179, 4.568, 20.092], [2.026, 4.877, 17.9], [7.168, 5.74, 23.712], [8.826, 10.057, 17.981], [8.918, 8.506, 21.944], [0.169, 10.221, 19.967], [8.765, 0.705, 19.644], [5.418, 3.255, 21.94], [0.175, 5.741, 23.715], [1.914, 1.781, 23.326], [9.289, 7.614, 18.693], [5.412, 0.652, 19.55], [7.326, 8.618, 18.238], [6.85, 7.866, 16.626], [0.169, 9.622, 22.22], [0.162, 0.486, 23.695], [8.92, 7.038, 23.34], [0.156, 8.989, 18.02], [7.167, 4.374, 22.237], [7.739, 7.908, 13.96], [3.665, 2.929, 23.755], [0.172, 8.184, 23.754], [2.452, 0.5, 15.244], [5.343, 2.466, 14.95], [6.386, 3.354, 15.137], [7.177, 3.265, 16.229], [1.398, 8.584, 15.218], [6.587, 4.289, 14.134], [1.705, 3.458, 12.391], [3.747, 7.516, 16.633], [1.691, 7.399, 14.663], [1.537, 7.664, 18.777], [9.714, 1.364, 14.827], [5.74, 5.253, 13.66], [2.772, 5.707, 15.528], [5.355, 2.033, 17.999], [6.955, 7.061, 19.514], [0.296, 2.001, 15.353], [4.206, 2.174, 15.631], [0.367, 8.692, 16.143], [5.63, 8.145, 14.709], [1.555, 1.526, 15.159]]}, "structure_after_r2SCAN": {"cell_angstrom": [10.5, 10.5, 29.0], "elements": "Si O O Si O O O O O O O O O O Si O O O O Si O Si O Si O O O Si O O Si O Si Si O O O O O Si O O Si Si Si Si Si O O O O O O Si Si O O O Si Si Si Si O O O O O O Si Si O O O O O Hf O O Hf Hf O O O Hf Hf O Hf O Hf O O Hf O O O O O O O O O O Hf Hf O Hf O Hf Hf Hf O O Hf O O O O O O O O Hf O O O O O O Hf O O Hf O Hf Hf O Hf O Hf Hf Hf O O O B O B O B O O O O O O B La O O B B O La O", "tags": "01100000110010110111111101010010011001101110101111100110110000110000011012222112121222122211122222122121112111112111221112112121122211112221212211111111111111111111", "positions_angstrom": [[5.218, 5.362, 8.004], [1.496, 6.136, 11.672], [8.109, 4.034, 9.325], [4.324, 3.213, 6.115], [1.137, 1.319, 5.931], [6.629, 0.207, 6.134], [0.399, 10.289, 8.085], [4.559, 6.758, 7.445], [1.494, 4.279, 9.878], [2.961, 1.122, 12.553], [2.836, 3.386, 5.474], [2.194, 7.564, 6.661], [0.704, 8.244, 10.103], [7.838, 1.337, 8.251], [1.139, 2.82, 9.262], [7.763, 6.748, 9.097], [4.456, 1.588, 6.244], [8.819, 9.172, 9.375], [5.788, 5.785, 12.35], [9.309, 1.048, 13.267], [5.396, 5.373, 9.616], [4.698, 9.558, 9.347], [4.173, 10.141, 10.729], [6.9, 2.121, 11.845], [0.028, 6.51, 5.513], [8.932, 10.021, 12.94], [10.154, 7.907, 7.666], [0.227, 6.982, 11.067], [5.563, 3.87, 5.239], [4.366, 4.037, 7.538], [1.653, 1.881, 11.964], [4.326, 9.26, 6.293], [7.028, 4.199, 5.941], [8.803, 5.496, 9.003], [9.914, 7.608, 12.313], [3.38, 8.829, 8.657], [7.637, 2.713, 6.149], [6.025, 8.615, 9.435], [5.69, 1.133, 12.188], [1.472, 2.885, 6.21], [3.697, 4.638, 11.384], [7.572, 8.249, 11.408], [7.553, 8.213, 9.8], [0.607, 7.782, 6.343], [2.092, 4.666, 11.324], [0.201, 0.11, 6.464], [8.549, 8.438, 12.696], [6.148, 3.483, 11.394], [0.197, 1.356, 12.457], [8.011, 2.035, 13.051], [4.533, 9.604, 13.317], [1.792, 2.91, 7.801], [9.182, 0.542, 6.152], [5.285, 4.816, 11.134], [8.465, 2.427, 9.297], [9.522, 5.233, 7.562], [7.891, 1.745, 10.631], [1.763, 1.769, 10.337], [10.381, 8.952, 8.898], [7.81, 1.194, 6.649], [5.103, 0.162, 6.686], [3.623, 8.076, 7.232], [9.866, 5.924, 10.176], [10.075, 2.447, 9.142], [5.194, 0.178, 8.293], [0.514, 9.245, 5.629], [6.644, 5.122, 7.236], [0.252, 3.848, 5.737], [9.777, 5.136, 5.975], [4.332, 0.233, 12.232], [-0.005, 3.139, 16.214], [8.309, 4.967, 5.253], [1.482, 2.614, 18.776], [5.271, 8.738, 22.039], [5.272, 6.02, 21.855], [1.774, 7.274, 23.437], [1.773, 6.02, 21.855], [8.683, 4.948, 18.105], [8.634, 6.11, 19.682], [5.269, 2.018, 23.428], [3.607, 2.044, 19.954], [3.519, 0.726, 23.793], [3.747, 7.268, 19.595], [7.02, 9.856, 22.325], [0.021, 4.611, 22.342], [1.768, 3.494, 22.046], [3.4, 8.798, 18.288], [7.018, 3.166, 23.862], [8.768, 2.019, 23.431], [8.771, 3.497, 22.05], [1.901, 10.27, 18.09], [3.542, 3.428, 18.434], [9.176, 2.529, 18.752], [7.02, 8.42, 23.859], [1.764, 0.77, 21.842], [8.775, 6.025, 21.861], [8.768, 0.772, 21.842], [1.773, 8.741, 22.038], [4.784, 5.981, 14.481], [0.019, 3.165, 23.864], [5.269, 0.768, 21.841], [3.476, 4.777, 20.184], [3.521, 4.608, 22.335], [1.914, 0.901, 19.752], [0.044, 5.177, 20.061], [5.28, 6.003, 19.774], [3.522, 8.422, 23.858], [1.903, 6.137, 19.682], [6.971, 3.496, 18.278], [-0.003, 3.821, 18.014], [5.254, 4.756, 18.234], [3.471, 10.049, 20.21], [5.272, 7.272, 23.438], [2.151, 9.796, 15.14], [3.666, 1.021, 15.633], [7.045, 10.08, 20.219], [7.018, 0.724, 23.798], [3.524, 5.977, 23.81], [3.39, 3.312, 16.412], [6.948, 2.056, 19.792], [5.247, 9.76, 18.328], [3.522, 9.857, 22.321], [7.034, 4.774, 20.2], [1.882, 5.065, 17.976], [7.022, 5.977, 23.815], [8.7, 10.269, 18.086], [8.772, 8.743, 22.047], [0.032, 10.417, 20.087], [8.631, 0.91, 19.746], [5.271, 3.493, 22.043], [0.029, 5.978, 23.818], [1.768, 2.018, 23.43], [9.16, 7.819, 18.824], [5.271, 0.846, 19.641], [7.201, 8.82, 18.33], [6.801, 8.076, 16.71], [0.023, 9.859, 22.323], [0.016, 0.724, 23.798], [8.774, 7.276, 23.443], [0.022, 9.187, 18.125], [7.021, 4.611, 22.34], [7.739, 7.922, 13.955], [3.519, 3.166, 23.859], [0.026, 8.422, 23.857], [2.381, 0.617, 15.328], [5.222, 2.661, 15.042], [6.294, 3.512, 15.209], [7.062, 3.42, 16.328], [1.289, 8.733, 15.348], [6.536, 4.408, 14.191], [1.662, 3.484, 12.376], [3.668, 7.684, 16.754], [1.527, 7.516, 14.836], [1.405, 7.854, 18.859], [9.64, 1.362, 14.842], [5.702, 5.361, 13.669], [2.765, 5.888, 15.6], [5.207, 2.216, 18.094], [6.807, 7.243, 19.569], [0.175, 2.019, 15.417], [4.095, 2.334, 15.719], [0.249, 8.912, 16.256], [5.669, 8.282, 14.702], [1.463, 1.62, 15.236]]}, "run_times": ["melt and quench of 2 cells with the learned potential PET-MAD, 64 runs (164 atoms): 2,804 to 8,060 s each on 4 vCPUs (AMD EPYC, Intel Xeon).", "r²SCAN relaxation, 128 runs (164 atoms): 140 to 1,223 s each on 16 vCPUs (AMD EPYC, Intel Xeon).", "HSE06 single point, 4 runs (164 atoms): 433 to 554 s each on 16 vCPUs (AMD EPYC)."]}